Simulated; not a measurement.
{"formula": "Mg4RhIn3", "space_group": "P4/mmm", "property": "orbital make-up of the electronic states", "method": {"name": "r²SCAN, with Löwdin's projections of the states", "program": "our DFT code", "known_error": "In our tests on 61 crystals, our DFT code and VASP agreed within 0.05 eV on a centre and 1 point on a share nine times in ten, but another choice of orbitals often changes a share by 10 to 60% of itself, and typically moves a centre by 0.1 eV, or by 0.3 for an early metal's d and 0.7 for a metal's p."}, "notes": ["Our DFT code projects the states on free atoms' orbitals, made orthogonal by Löwdin's method, and our own script averages over energy, so counts and shares are approximate.", "A shell's centre is the mean energy of the middle 80% of its filled states, over all its element's atoms, and its marks are the means around their 10% and 90% points. Its count includes its share of the bonds, so a formally empty shell has one too.", "Energies are from the Fermi level, and states are counted down to −12 eV, or −17 for In 5s and In 5p. A shell may have gaps between its marks, so its centre is a mean and needn't be a level. Weight in a distant band can pull a mark far out, and the centre too.", "Densities of states are of both spins, and are converged to about 5%, except beside narrow peaks and in dips. Those at the Fermi level are averaged over about 0.1 eV, so beside a steep edge they take in its tail.", "The rest of the states lies in shells that aren't named, such as most elements' outer s, or in no orbital, as between the atoms. Most metals' empty p shells aren't projected on, so their neighbours' counts and shares take in part of that weight.", "These states are calculated without spin–orbit coupling, which would split In 5p."], "structure": {"cell": {"a": 3.22, "c": 15.809}, "sites": [["Mg", "2g", 0, 0, 0.0899], ["Mg", "2g", 0, 0, 0.3615], ["Rh", "1c", 0.5, 0.5, 0], ["In", "1d", 0.5, 0.5, 0.5], ["In", "2h", 0.5, 0.5, 0.2258]], "relaxed_in": "r²SCAN", "starting_structure": "a calculated one from the Alexandria database"}, "values": {"filled_shells": {"Rh 4d": {"electrons_per_atom": 8.9, "centre_eV": -2.07, "lower_mark_eV": -3.4, "upper_mark_eV": -1.0}, "In 5s": {"electrons_per_atom": 1.4, "centre_eV": -5.49, "lower_mark_eV": -8.5, "upper_mark_eV": -1.4}, "In 5p": {"electrons_per_atom": 2.7, "centre_eV": -3.07, "lower_mark_eV": -6.8, "upper_mark_eV": -0.6}}, "states_at_the_fermi_level_per_eV_per_atom": 0.36, "mean_states_per_eV_per_atom_in_ranges_from_the_fermi_level": {"−1.5 to 0 eV": 0.51, "−0.3 to 0 eV": 0.34, "0 to 0.3 eV": 0.35, "0 to 1.5 eV": 0.36}, "shares_at_the_fermi_level_percent": {"In 5p": 46, "Rh 4d": 16, "In 5s": 11, "the rest": 27}, "states_at_the_fermi_level_per_eV_per_atom_of_its_element": {"Rh 4d": 0.46, "In 5s": 0.1, "In 5p": 0.45}}, "ground_state": {"method": "r²SCAN", "program": "our DFT code", "energy_above_hull_meV_per_atom": 39, "magnetic_order": "none"}, "notes_on_the_results": {"notes": ["Within 1.5 eV of the Fermi level the density of states, per eV and atom and averaged over about 0.1 eV, is highest (0.94) at −1.35 eV. Within 1.5 eV of the Fermi level it is lowest (0.33) at +0.40 eV."]}, "run_times": {"this_property": ["Our DFT code, r²SCAN single point with density of states (8 atoms, 363 k-points, 2,000-point k-mesh for the density of states): 12 s on 16 vCPUs (AMD EPYC)."]}}